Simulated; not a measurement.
{"formula": "Ba4Nb2TeO12", "space_group": "R3m", "property": "point defect", "of": {"defect": "interstitial H"}, "method": {"name": "HSE06 supercell at one k-point, with the atoms held where r²SCAN left them after a search in PBEsol, and corrected for its size", "program": "VASP 6.6.1, with our DFT code for the band gap and the permittivities, and pydefect 0.10.1 for the correction"}, "notes": ["Charges from +1 to −1 were calculated, in a supercell of 57 atoms whose images lie 10.0 Å apart. There, at one mean-value k-point, away from Γ, VASP relaxed eleven defect structures with PBEsol, and then, with r²SCAN, the best at each charge that the defect held. A relaxation stops, often at its first step in the second functional, once it is predicted to gain under 4 meV more in the first or 8 meV in the second, and that gain is counted. One that runs out of steps may have up to 50 meV left. The size correction (after Kumagai and Oba) uses a static permittivity of 17 to 35 by axis.", "Only its likeliest places were calculated, so a lower one may have been missed. Only the nearest neighbours are listed, so longer bonds may be left out.", "In such a compound of Nb, HSE06's gap may be too wide as well as too narrow, and the levels' depths err with it.", "The remaining notes are on the crystal's structure and ground state.", "In a wide-gap oxide of Ti, V, Nb, Ta, Mo or W, the gap in r²SCAN is typically 0 to 15% below the measured edge of absorption, by our tests."], "values": {"host_band_gap_eV": 4.43, "stable_charges": [1, -1], "transition_levels": [{"charges": "+1/-1", "above_valence_band_eV": 2.6, "below_conduction_band_eV": 1.83}]}, "structure": {"cell": {"a": 5.793, "c": 28.393}, "sites": [["Ba", "3a", 0, 0, 0], ["Ba", "3a", 0, 0, 0.1478], ["Ba", "3a", 0, 0, 0.4228], ["Ba", "3a", 0, 0, 0.576], ["Nb", "3a", 0, 0, 0.2854], ["Nb", "3a", 0, 0, 0.8642], ["Te", "3a", 0, 0, 0.7063], ["O", "9b", 0.161, 0.839, 0.7402], ["O", "9b", 0.1695, 0.8305, 0.5023], ["O", "9b", 0.1711, 0.8289, 0.9172], ["O", "9b", 0.1721, 0.8279, 0.3299]], "relaxed_in": "r²SCAN", "starting_structure": "a guess, made by putting other elements into another crystal's structure, and relaxing or resizing it with learned potentials"}, "ground_state": {"method": "r²SCAN", "program": "our DFT code", "energy_above_hull_meV_per_atom": 1, "magnetic_order": "none"}, "notes_on_the_results": {"notes": ["VASP then ran HSE06 on four of the defect's structures and on the perfect cell, with the atoms held. Those are the states that were stable in r²SCAN or might become so, and the hybrid hasn't tested any other charge. The valence-band top is the perfect cell's highest level, moved by r²SCAN's step from its k-point to the true top, and the gap of 4.4 eV is HSE06's by our DFT code. These values leave out spin–orbit coupling, which narrows the ground state's gap by 0.02 eV.", "As the Fermi level rises through the gap, the defect's charge goes from +1 to −1. (+1/−1) lies 2.60 eV above the valence-band top and 1.83 eV below the conduction-band bottom. It takes more than one electron at once (negative U), and there the charge 0 lies 0.64 eV higher.", "Counting from the valence-band top, the study from r²SCAN's energies, in the same gap, has (+1/−1) at 2.78 eV.", "At a charge of +1, it has 1 O at 1.01 Å. At a charge of −1, it has 1 O at 1.00 Å.", "In r²SCAN the lowest state at a charge of −1 came from the proton's own structure, and lies 0.94 eV below the best from the other starting structures. From +1 to that state the H stays bonded to O, and one Te–O bond lengthens from 2.02 to 2.48 Å."], "on_the_method": {"known_error": "This sort of defect wasn't checked systematically, but donors' levels deeper than 0.1 eV were 0.3 eV from measured ones on average, and anion vacancies' 0.5 eV."}}, "run_times": {"this_property": ["Our DFT code, r²SCAN single point (19 atoms, 32 k-points): 12 s on 4 vCPUs (AMD EPYC).", "Our DFT code, HSE06 single point with band energies (19 atoms, 25 k-points, bands at 3 k-points): 44 s on 16 vCPUs (AMD EPYC).", "Our DFT code, r²SCAN single point with band energies (19 atoms, 64 k-points, bands at 4 k-points): 14 s on 4 vCPUs (AMD EPYC).", "Our DFT code, r²SCAN DFPT Γ-point phonons, permittivity and Born charges with their ground state (19 atoms, 32 k-points, further k-points of its own for the field's response): 43 s on 16 vCPUs (AMD EPYC).", "pydefect, finite-size charge corrections, 15 runs: 2 s each on 4 vCPUs, summing to 30 s.", "Its runs, timed or not, include those on the perfect crystal, and the semilocal search for the defect's structures."]}}